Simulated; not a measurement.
{"formula": "Li4P4O8N4H4·4H2O", "space_group": "P-1", "property": "Seebeck coefficient against doping and temperature", "of": {"carriers": "holes"}, "method": {"name": "Boltzmann equation at a constant relaxation time, on r²SCAN's bands with spin–orbit coupling", "program": "The DFT code and BoltzTraP2 26.3.1", "known_error": "In our only tests with gaps over 1 eV in r²SCAN, on three oxides and TiCoSb, whose gaps reach 2.2 eV, it fell short of all 14 measured coefficients, typically by a third. Our checks add no k-points between the lines that a note describes, so a value can occasionally be off by several times what they show, above all where many bands cross near an edge, as in a supercell."}, "notes": ["Each mass is that of one parabolic band with as many holes and the same conductivity or Seebeck coefficient.", "The values without an axis are for grains of all orientations side by side. In so low a symmetry the axes are the conductivity's principal ones, which are found anew at each doping and temperature.", "While one sign of carrier conducts, the coefficient depends on how the relaxation time changes with energy, and not on its length. The second set of values has scattering in proportion to the density of states, which in doped crystals missed measurements by more, nearly always falling short, and sometimes had the wrong sign.", "The highest power factor is sought among the dopings of 10¹⁷ to 10²¹ per cm³ that give the coefficient the carriers' own sign, and leave the Fermi level within 0.5 eV of the gap.", "Doping only moves the Fermi level in the static crystal's bands, which is crude at 10²¹ per cm³. Phonon drag and polarons are left out, and whether the crystal can be so doped or so heated isn't calculated.", "The remaining notes are on the crystal's structure and ground state.", "The gap in r²SCAN is typically 20 to 30% too narrow, by our tests."], "caution": "Some of these results are doubtful; see the notes after them.", "structure": {"cell": {"a": 4.86, "b": 8.482, "c": 8.788, "alpha": 101.76, "beta": 102.57, "gamma": 94.29}, "sites": [["Li", "2i", 0.1332, 0.1385, 0.501], ["Li", "2i", 0.1904, 0.4307, 0.0739], ["P", "2i", 0.3957, 0.7732, 0.0052], ["P", "2i", 0.4771, 0.9254, 0.7275], ["O", "2i", 0.1357, 0.334, 0.6641], ["O", "2i", 0.2108, 0.6174, 0.9874], ["O", "2i", 0.2469, 0.9707, 0.6056], ["O", "2i", 0.2886, 0.2317, 0.9572], ["O", "2i", 0.3334, 0.4894, 0.3058], ["O", "2i", 0.3161, 0.1795, 0.3363], ["N", "2i", 0.2979, 0.8329, 0.8335], ["N", "2i", 0.3188, 0.9112, 0.1499], ["H", "2i", 0.0268, 0.6047, 0.3354], ["H", "2i", 0.0832, 0.8253, 0.7908], ["H", "2i", 0.1076, 0.9045, 0.1467], ["H", "2i", 0.1773, 0.3035, 0.7676], ["H", "2i", 0.351, 0.384, 0.3354], ["H", "2i", 0.4744, 0.4531, 0.6682]], "relaxed_in": "r²SCAN", "starting_structure": "a calculated one from the Materials Project"}, "values": {"net_doping_per_cm3": [1e+18, 1e+19, 1e+20, 1e+21], "seebeck_coefficient_microvolt_per_K": {"300 K": [749, 550, 351, 140], "600 K": [750, 552, 352, 139], "900 K": [750, 551, 352, 139]}, "seebeck_coefficient_with_scattering_by_density_of_states_microvolt_per_K": {"300 K": [754, 556, 356, 144], "600 K": [753, 554, 354, 142], "900 K": [751, 553, 353, 140]}, "seebeck_coefficient_by_axis_microvolt_per_K": {"best conducting": {"300 K": [746, 548, 348, 136], "600 K": [748, 549, 349, 136], "900 K": [748, 549, 350, 137]}, "second": {"300 K": [767, 568, 369, 160], "600 K": [762, 564, 364, 152], "900 K": [758, 560, 360, 147]}, "third": {"300 K": [739, 540, 341, 132], "600 K": [747, 548, 349, 137], "900 K": [748, 550, 350, 138]}}, "conductivity_over_relaxation_time_1e18_per_ohm_m_s": {"300 K": [0.00058, 0.0058, 0.057, 0.5], "600 K": [0.00033, 0.0033, 0.033, 0.28], "900 K": [0.00023, 0.0023, 0.023, 0.19]}, "conductivity_over_relaxation_time_by_axis_1e18_per_ohm_m_s": {"best conducting": {"300 K": [0.0013, 0.013, 0.13, 1.1], "600 K": [0.00075, 0.0075, 0.073, 0.63], "900 K": [0.00051, 0.0051, 0.05, 0.43]}, "second": {"300 K": [0.00026, 0.0026, 0.026, 0.24], "600 K": [0.00017, 0.0017, 0.017, 0.15], "900 K": [0.00012, 0.0012, 0.012, 0.11]}, "third": {"300 K": [0.00016, 0.0016, 0.015, 0.13], "600 K": [8.5e-05, 0.00085, 0.0084, 0.071], "900 K": [5.8e-05, 0.00058, 0.0057, 0.049]}}, "fermi_level_below_the_valence_band_top_eV": {"300 K": [-0.2, -0.14, -0.08, -0.01], "600 K": [-0.42, -0.3, -0.18, -0.05], "900 K": [-0.64, -0.46, -0.28, -0.09]}, "conductivity_mass_in_electron_masses": {"300 K": [48, 48, 49, 56], "600 K": [84, 84, 86, 99], "900 K": [120, 120, 120, 140]}, "seebeck_mass_in_electron_masses": {"300 K": [7.2, 7.2, 7.1, 5.5], "600 K": [3.6, 3.6, 3.6, 2.7], "900 K": [2.4, 2.4, 2.4, 1.8]}, "highest_power_factor_over_relaxation_time_1e10_W_per_m_K2_s": {"300 K": 1.2, "600 K": 0.66, "900 K": 0.46}, "doping_at_that_power_factor_per_cm3": {"300 K": 5e+20, "600 K": 5e+20, "900 K": 5e+20}, "seebeck_coefficient_at_that_power_factor_microvolt_per_K": {"300 K": 203, "600 K": 207, "900 K": 206}, "gap_of_these_bands_eV": 5.25}, "ground_state": {"method": "r²SCAN", "program": "dft", "energy_above_hull_meV_per_atom": 64, "magnetic_order": "none"}, "notes_on_the_results": {"notes": ["The holes are so heavy that they may hop rather than move in bands, which the calculation assumes.", "The bands have a gap of 5.25 eV, against a gap of 5.25 eV without spin–orbit coupling.", "Within 0.3 eV of their top, the valence bands have maxima at the zone-boundary point k = (0, 0, 0.5) (one valley). Here k is in the reciprocal axes of the conventional cell. Valleys with a barrier of under 15 meV between them count as one. Where two bands cross, the interpolation can make the crossing look like a valley.", "The sums count the calculated bands' states within 1.2 eV of the band edges, with BoltzTraP2's limit on the Fermi function's argument (fd._FD_XMAX) set to 60. For the second set, our script finds the mean squared velocity at each energy in bins of 0.005 meV, on up to eight randomly shifted k-meshes.", "BoltzTraP2 interpolated the bands from 548 k-points that symmetry leaves distinct, and misses further points near the edges by about 1 meV. The crystal's lattice planes lie up to 8.4 Å apart, so each k-point near a band edge was put on a line of 16 across the zone, at right angles to those planes. As a check, the sums were repeated with lines of half as many, and with a Fourier series that is smoother from one line to the next, each time with other random shifts. That changes the given tables of Seebeck coefficients and conductivities by 1% or less, with a coefficient's size taken as at least 86 μV/K and at most 500."]}, "run_times": {"this_property": ["r²SCAN+SOC single point with band energies, 3 runs (36 atoms, 36 k-points): from 20 s (bands at 7 k-points) to 74 s (bands at 103 k-points) on 16 vCPUs (Intel Xeon), summing to 2.3 min.", "r²SCAN+SOC single point with band energies, 2 runs (36 atoms, 36 k-points, bands at 204 k-points): 3.5 to 4.3 min each on 16 vCPUs (Intel Xeon).", "BoltzTraP2, band interpolation and Boltzmann transport, 3 runs (36 atoms, 6 bands): from 9 s to 10 s (both of those: 548 irreducible k-points) on 4 vCPUs (AMD EPYC), summing to 28 s.", "BoltzTraP2, band interpolation and search for valleys (36 atoms, 6 bands, 146 irreducible k-points): 2 s on 4 vCPUs (Intel Xeon).", "Together these used 2.7 vCPU-hours."]}}